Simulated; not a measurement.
{"formula": "Ca3Hf2NbN6", "space_group": "C2/m", "property": "plasma frequency and Fermi velocity", "method": {"name": "r²SCAN", "program": "The DFT code and BoltzTraP2 26.3.1", "known_error": "In our tests on 28 metals, its plasma frequencies missed the measured ones by 13% in the median and were mostly too high, most of all in the magnets Fe and FeSn, at 1.7 and 2.6 times the measured."}, "notes": ["BoltzTraP2 interpolated the bands from 433 irreducible k-points. The sums over the Fermi surface are at 300 K, without spin–orbit coupling. The plasma frequency is Drude's, unscreened. All electrons are taken to have one mean free path λ, which isn't calculated. Correlations that make electrons heavier are left out."], "values": {"plasma_frequency_eV": 3.54, "rms_fermi_velocity_1e5_m_per_s": 6.04, "resistivity_times_mean_free_path_1e-16_ohm_m2": 24.1, "lowest_plasma_frequency_eV": 3.4, "highest_plasma_frequency_eV": 3.72, "resistivity_times_mean_free_path_along_best_axis_1e-16_ohm_m2": 21.8, "resistivity_times_mean_free_path_along_worst_axis_1e-16_ohm_m2": 26.1}, "structure": {"cell": {"a": 5.613, "b": 9.72, "c": 5.868, "beta": 108.61}, "sites": [["Ca", "2a", 0, 0, 0], ["Ca", "4g", 0, 0.3336, 0], ["Hf", "4h", 0, 0.1666, 0.5], ["Nb", "2d", 0, 0.5, 0.5], ["N", "4i", 0.2437, 0, 0.7128], ["N", "8j", 0.2343, 0.3365, 0.7125]], "relaxed_in": "r²SCAN", "starting_structure": "a calculated one from the Alexandria database"}, "ground_state": {"method": "r²SCAN", "program": "dft", "energy_above_hull_meV_per_atom": 12, "magnetic_order": "none"}, "notes_on_the_results": {"notes": ["The plasma frequency is 3.72 eV at 7° from the normal to the bc plane, 3.49 along b and 3.40 at 7° from c, with a root mean square of 3.54. On their own k-mesh, these sums have 0.17 states per eV and atom at the Fermi level.", "The resistivity times λ is 21.8 × 10⁻¹⁶ Ω m² at 6° from the normal to the bc plane, 24.7 along b and 26.1 at 6° from c, with a harmonic mean of 24.1.", "The remaining notes are on the crystal's structure and ground state.", "The ground state's Fermi level lies about 1.0 eV above a gap of about 0.6 eV, with 1 electron between them for every 12 atoms."]}, "run_times": {"this_property": ["r²SCAN single point with band energies, 3 runs (12 atoms, 288 k-points): from 17 s (bands at 320 k-points) to 22 s (bands at 433 k-points) on 16 vCPUs (AMD EPYC), summing to 57 s.", "BoltzTraP2, band interpolation and Boltzmann transport, 2 runs (12 atoms, 3 bands): 4 s (160 irreducible k-points) and 4 s (433 irreducible k-points) on 4 vCPUs (AMD EPYC).", "Together these used 16 vCPU-minutes."]}}